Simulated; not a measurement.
{"formula": "KNaS", "space_group": "Pnma", "property": "point defect", "of": {"defect": "interstitial Na"}, "method": {"name": "HSE06 supercell at one k-point, with the atoms held where r²SCAN left them after a search in PBEsol, and corrected for its size", "program": "VASP 6.6.1, with our DFT code for the band gap and the permittivities, and pydefect 0.10.1 for the correction"}, "notes": ["Charges from +1 to −1 were calculated, in a supercell of 48 atoms whose images lie 11.4 Å apart. There, at one mean-value k-point, away from Γ, VASP relaxed six defect structures with PBEsol, and then, with r²SCAN, the best at each charge that the defect held. A relaxation stops, often at its first step in the second functional, once it is predicted to gain under 4 meV more in the first or 8 meV in the second, and that gain is counted. One that runs out of steps may have up to 50 meV left. The size correction (after Kumagai and Oba) uses a static permittivity of 7.4 to 8.1 by axis.", "Only its likeliest places were calculated, so a lower one may have been missed. Only the nearest neighbours are listed, so longer bonds may be left out.", "The remaining notes are on the crystal's structure and ground state.", "The gap in r²SCAN is typically 20 to 30% too narrow, by our tests."], "caution": "Some of these results are doubtful; see the notes after them.", "structure": {"cell": {"a": 7.783, "b": 4.632, "c": 8.297}, "sites": [["K", "4c", 0.0121, 0.25, 0.1845], ["Na", "4c", 0.146, 0.25, 0.5757], ["S", "4c", 0.282, 0.25, 0.8953]], "relaxed_in": "r²SCAN", "starting_structure": "a calculated one from the Materials Project"}, "values": {"host_band_gap_eV": 3.62, "stable_charges": [1, 0], "transition_levels": [{"charges": "+1/0", "above_valence_band_eV": 3.54, "below_conduction_band_eV": 0.07, "kind": "shallow donor"}]}, "ground_state": {"method": "r²SCAN", "program": "our DFT code", "energy_above_hull_meV_per_atom": 0, "magnetic_order": "none"}, "notes_on_the_results": {"notes": ["VASP then ran HSE06 on two of the defect's structures and on the perfect cell, with the atoms held. Those are the states that were stable in r²SCAN or might become so, and the hybrid hasn't tested any other charge. The valence-band top is the perfect cell's highest level, moved by r²SCAN's step from its k-point to the true top, and the gap of 3.6 eV is HSE06's by our DFT code.", "As the Fermi level rises through the gap, the defect's charge goes from +1 to 0. (+1/0) is shallow: no deeper state of its electron was found, and a hydrogen-like model with a calculated band mass of 0.32 free-electron masses binds it by roughly 0.073 eV. No negative state was found to be stable in the gap.", "Counting from the valence-band top, the study from r²SCAN's energies, in the same gap, has (+1/0) shallow, about 0.073 eV from the conduction-band bottom by a hydrogen-like model.", "At a charge of +1, it has 1 Na at 2.53 Å, 4 S at 2.71 to 2.96 Å and 3 K at 2.78 to 2.92 Å.", "In HSE06 some of the charge is in a band at a charge of 0, so that state is left out.", "These further numbers aren't settled. A state at a charge of 0 isn't counted, since some of the charge is in a band. If it is counted, then by HSE06's own states, at +1 and 0, (+1/0) lies 0.26 eV inside the conduction band. The energy of so spread an electron depends on the cell. At its one k-point, the perfect crystal's lowest empty level lies 0.65 eV above the conduction-band bottom, and the electron gains up to 0.11 eV by exchange with itself.", "A shallow level's depth isn't the hybrid's own, since the model takes its mass and permittivity from the study in r²SCAN. HSE06 often makes so wide a gap too narrow, by a few tenths of an eV or, in the widest, by over 2 eV, so levels may lie further from one edge or both than is given, and one just inside the true gap may be missed."], "on_the_method": {"known_error": "This sort of defect wasn't checked systematically, but donors' levels deeper than 0.1 eV were 0.3 eV from measured ones on average, and anion vacancies' 0.5 eV."}}, "run_times": {"this_property": ["Our DFT code, r²SCAN single point (12 atoms, 45 k-points): 6 s on 4 vCPUs (Intel Xeon Platinum 8488C).", "Our DFT code, HSE06 single point (12 atoms, 16 k-points): 25 s on 16 vCPUs (Intel Xeon).", "Our DFT code, r²SCAN single point with band energies (12 atoms, 72 k-points, bands at 4 k-points): 12 s on 4 vCPUs (Intel Xeon).", "Our DFT code, r²SCAN DFPT Γ-point phonons, permittivity and Born charges with their ground state (12 atoms, 45 k-points, further k-points of its own for the field's response): 42 s on 4 vCPUs (AMD EPYC 9R45).", "pydefect, finite-size charge corrections, 7 runs: 2 to 3 s each on 4 vCPUs (AMD EPYC), summing to 20 s.", "Its runs, timed or not, include those on the perfect crystal, and the semilocal search for the defect's structures."]}}